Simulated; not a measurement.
{"formula": "Ni3(BO3)2", "space_group": "Pnnm", "property": "the electronic and static permittivities, Born charges and optical vibrations at Γ", "method": {"name": "the dielectric response, starting from the crystal as relaxed in BLYP", "program": "our DFT code", "run_in": "BLYP", "as_run": ["Our DFT code calculated the response to a field and the vibrations at Γ by perturbation theory in BLYP, for the relaxed crystal, in its magnetic order and averaged over that order's domains."], "by_quantity": ["birefringence: BLYP, of the electrons alone, at long wavelengths; in size", "refractive index: BLYP, of the electrons alone, at long wavelengths"], "in_general": "Perturbation theory gives the electronic permittivity and, except in most magnets, the Born charges. Where it can't take the ground state's functional, another stands in. Harmonic vibrations give the ions' part. Against measurements, r²SCAN's electronic permittivity was typically 5% off (HSE06's 2%), at worst 31% high or 66% low, and the top frequency 3%. Across 120 crystals, r²SCAN's static permittivity was typically 4% off below 20, and 21% above. Our DFT code gives the electrons' response and force constants. A repeat uses VASP. Our own scripts take slopes where runs give only forces or Berry phases, impose symmetry and sum rules, find the modes, and apply Gonze and Lee's formulas.", "caveats": ["In our tests r²SCAN's ε∞ was 7% above measurement in GaAs, but 29% in Cu₂O, whose band edge has d states."]}, "notes": ["Our DFT code calculated the response to a field and the vibrations at Γ by perturbation theory in BLYP, for the relaxed crystal, in its magnetic order and averaged over that order's domains."], "caution": "Some of these results are doubtful; see the notes after them.", "structure": {"cell": {"a": 4.517, "b": 5.565, "c": 8.446}, "sites": [["Ni", "2a", 0, 0, 0], ["Ni", "4f", 0, 0.5, 0.1844], ["B", "4g", 0.4617, 0.252, 0], ["O", "4g", 0.2444, 0.6785, 0], ["O", "8h", 0.1974, 0.7013, 0.3611]], "relaxed_in": "BLYP", "starting_structure": "a measured one from the Crystallography Open Database"}, "values": {"electronic_permittivity": 6.24, "static_permittivity": 10.7, "refractive_index": 2.499, "birefringence": 0.141, "lowest_optical_vibration_at_Γ_in_cm⁻¹": 118, "highest_vibration_at_Γ_without_the_longitudinal_shift_in_cm⁻¹": 1199, "highest_vibration_at_Γ_with_the_longitudinal_shift_in_cm⁻¹": 1281}, "notes_on_the_results": {"notes": ["Electronic permittivity ε∞, with the ions held: 6.71 along a, 6.00 along b and 6.01 along c, with a mean of 6.24. Well below the gap and above the vibrations, the mean gives a refractive index of 2.499, and the birefringence is 0.141. In BLYP, whose gaps are usually too narrow, the least direct gap is only 1.08 eV, so the index and the figures that follow from it may be too large. In our tests r²SCAN's ε∞ was 7% above measurement in GaAs, but 29% in Cu₂O, whose band edge has d states.", "Born charges in e, as means over directions: Ni1 +1.90 (principal values +1.14, +1.98 and +2.58), Ni2 +2.15 (principal values +1.87, +2.21 and +2.36), B +2.28 (principal values +0.96, +2.24 and +3.63), O1 −1.91 (principal values −2.86, −1.62 and −1.26), O2 −1.73 (principal values −2.16, −1.60 and −1.44).", "Static permittivity, with the ions free and the cell held: 11.6 along a, 11.1 along b and 9.40 along c, with a mean of 10.7. Of the 4.46 that the ions add to the mean, 0.63 comes from the vibration at 295 cm⁻¹ (kinetic energy 68% O and 26% Ni), 0.62 from that at 275 cm⁻¹ (45% Ni, 44% O and 11% B) and 0.56 from that at 327 cm⁻¹ (51% Ni and 44% O). The lowest vibration that adds 0.1 or more is at 173 cm⁻¹ (98% Ni), and adds 0.12. The polar vibrations' mean frequency, weighted by what each adds and taken over inverse squares, is 300 cm⁻¹.", "Optical vibrations at Γ, without the longitudinal shift, run from 118 to 1199 cm⁻¹, and number 63. The lowest one's kinetic energy is 55% Ni and 37% O, and the highest one's 74% B and 26% O. With the field that a long polar wave brings, the highest frequency in any direction is 1281 cm⁻¹."], "on_the_method": {"caveats": ["In BLYP, whose gaps are usually too narrow, the least direct gap is only 1.08 eV, so the index and the figures that follow from it may be too large."]}}, "run_times": {"this_calculation": ["Our DFT code, BLYP DFPT Γ-point phonons, permittivity and Born charges with their ground state (44 atoms, 60 k-points, 144-point k-mesh for the field's response in a reduced basis, spin-polarised): 2.0 h on 32 vCPUs (AMD EPYC)."]}}